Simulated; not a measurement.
{"formula": "Cr2AlC", "space_group": "R3m", "property": "electron–phonon coupling and superconductivity", "method": {"name": "An attempt at harmonic phonons and their coupling to the electrons by linear response in r²SCAN, without spin–orbit coupling, and then at the isotropic Eliashberg equations, with an assumed μ* of 0.13, the conventional value (arXiv:cond-mat/9604124), which we take at the phonons' root mean square energy", "program": "dft", "known_error": "In our tests on 39 superconductors it gave 0.3 to 5.5 times the measured transition temperature, and typically 1.3 times, on 20 its λ was typically 1.5 times the value inferred from experiment, and a few metals that hardly superconduct, or don't, got transitions of up to 12 K."}, "notes": ["The remaining notes are on the crystal's structure and ground state.", "r²SCAN puts the magnetic metals Cr, Fe and Co too low in energy beside many of their compounds, so one that has been made can seem unstable, most of all where that element is among its competing phases.", "r²SCAN can give a metal moments that are too large, or that the real one lacks, and can choose the wrong order."], "caution": "Some of these results are doubtful; see the notes after them.", "values": {"electron_phonon_coupling_lambda": null, "superconducting_temperature_K": null}, "structure": {"cell": {"a": 2.847, "c": 19.235}, "sites": [["Cr", "3a", 0, 0, 0], ["Cr", "3a", 0, 0, 0.2192], ["Al", "3a", 0, 0, 0.4424], ["C", "3a", 0, 0, 0.6099]], "relaxed_in": "r²SCAN", "starting_structure": "a calculated one from the Alexandria database"}, "ground_state": {"method": "r²SCAN", "program": "dft", "energy_above_hull_meV_per_atom": 18, "magnetic_order": "antiferromagnetic"}, "notes_on_the_results": {"notes": ["No value is given. The ground state has moments, which a run in PBEsol didn't keep, and this calculation is of the crystal without them.", "The run's numbers follow all the same. They may be far off.", "The DFT code relaxed the crystal again in r²SCAN, where its volume is 3.0% smaller. Linear response gave its harmonic phonons and their coupling to the electrons, on a mesh that stands for a supercell 11 Å wide. The electrons' smearing of 0.4 eV, with which the phonons were calculated, can hide a weak charge-density wave. For the sums over the Fermi surface, the phonons and their coupling were interpolated onto a much denser mesh.", "Coupling: λ = 0.23, with 0.65 states per eV per atom at r²SCAN's Fermi level. The phonons that couple have a logarithmic mean of 35.4 meV and a root mean square of 43.9 meV, so λ⟨ω²⟩ = 440 meV². That product goes inversely as the mass of the atoms that move, so it weighs light atoms most, and compares the strength of scattering only between crystals of like masses. The highest phonon is 93.4 meV.", "Phonons under 32.9 meV give half of λ. By wavevector, the 37% of the zone that couples most strongly gives half. The three lowest of the 12 branches give 40%. By the atoms that move, Cr gives 0.13, Al gives 0.06 and C gives 0.04.", "Transition: the isotropic Eliashberg equations give none down to 0.1 K with an assumed repulsion of μ* = 0.13, or even 0.10.", "The coupling makes the electrons 1 + λ = 1.23 times as heavy, and with that their heat capacity over the temperature is γ = 7.58 mJ/(mol K²) per formula unit. The bands alone give a plasma energy of E = 4.1 eV and a Fermi speed of v = 0.33 × 10⁶ m/s, in the mean over directions. With no isotropic transition, no gap, penetration depth or coherence length is given.", "With an eighth of the points on the mesh for the Fermi surface, λ comes out within 1%. The full mesh's density of states is within 3% of the converged one. The phonons' own mesh wasn't refined.", "The remaining notes are on the crystal's structure and ground state.", "The crystal lies 18 meV per atom above another structure of this formula, one from the Materials Project in space group P6_3/mmc.", "In its magnetic order, a distortion strains the crystal by up to 0.8% and shifts atoms by up to 0.03 Å, which is averaged out in the structure that is given."]}, "run_times": {"this_property": ["r²SCAN single point (4 atoms, 256 k-points): 5 s on 4 vCPUs (AMD EPYC).", "r²SCAN relaxation (4 atoms, 1,024 k-points, 5 steps): 11 s on 4 vCPUs (AMD EPYC).", "r²SCAN relaxation (4 atoms, 6,125 k-points, 3 steps): 10 s on 16 vCPUs (AMD EPYC).", "r²SCAN DFPT electron–phonon coupling with its ground state, Boltzmann resistivity and Eliashberg equations (4 atoms, 864 k-points, 32-point q-mesh, 16,384-point fine k- and q-mesh): 10 min on 16 vCPUs (AMD EPYC).", "Together these used 2.8 vCPU-hours."]}}